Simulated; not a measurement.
{"step": "iPr-dad* → CH3CH(CH3)NCHCHNC(CH3)CH3* + H*", "abbreviations": {"iPr-dad": "1,4-diisopropyl-1,4-diazabutadiene, C8H16N2"}, "face": "NiSi(010)", "about": "Part of a network of reactions for the thermal atomic layer deposition of NiSi on itself. The slab was cut from the crystal at rev-vdW-DF2's lattice (a = 5.156, b = 3.364, c = 5.600 Å), and is 6.7 Å thick, with its lowest 40% of atoms held and Ni and Si outermost. In rev-vdW-DF2 its surface energy is 16% above that of the lowest face that was tried, (111), at chemical potentials midway between those of the film's equilibria with its two neighbouring solids. In rev-vdW-DF2's tests of this slab with Cl, CO and an adatom, a finer k-mesh than the energies' moved an energy of adsorption by up to 0.01 eV (0.9%), a wider cell (where the site was the same) by 0.05 eV (3.9%), and more held layers by 0.03 eV (2.3%), where the percentages are of those energies' mean size. Large adsorbates in the wide cell also shift the top atoms sideways, by up to 0.5 Å, which those tests don't cover. ", "method": "Plane-wave PAW DFT in our DFT code. rev-vdW-DF2 made the structures and vibrations, from starts that learned potentials proposed, and r²SCAN+rVV10, optB88-vdW and RPBE are single points on those structures. optB88-vdW is close kin to rev-vdW-DF2, so their agreement shows little, and RPBE has no dispersion, so it binds large fragments too weakly. A star marks what is adsorbed. Each fragment is alone in its cell on a clean face, where a film that grows is crowded and rough. Energies are electronic, with no zero-point energy unless they say so. The slab is Ni60Si60, with its lowest 48 atoms held, in a cell of 1.73 nm² by 25 Å, with a dipole correction. Its k-mesh is 2×2 shifted for structures and 3×3 shifted for energies, which are extrapolated from a Gaussian smearing of 0.2 eV. Each energy had a search for lower electronic states. rev-vdW-DF2's also tested for a magnet, and the other methods have spin only where it found one. Wavenumbers are with the slab held still, so by the reduced mass the stretch of a bond to one of its atoms is too low, by up to about half where that atom is much the lighter. Reactants and products are each at their lowest found, and apart, from runs that aren't among those timed here. Free molecules and solids were relaxed in rev-vdW-DF2 too, in cells and meshes of their own, and each method has one cutoff for them and the slab. Atoms count as bonded within 1.22 times the sum of their covalent radii plus 0.1 Å, and hollows of different stacking aren't told apart.", "search": "The learned potential PET-MAD began 18 scans and 40 guesses with the bonds half made, and refined the lowest, which it also tried at 24 other places. Another learned potential climbed from 32 copies of the lowest tops. DFT tried 4 of the lowest paths, and a lower one may exist. Moves between sites and conformers are taken to be faster than the step. One calculator jumped between all these structures, which is the likely cause of any warning on its trajectory's energy.", "known_errors": ["Against 15 barriers of small molecules on Ru, Rh, Ir and NiAl, derived from measurements (three are those of functionals that match molecular beams, one of them RPBE), the mean absolute error was 0.41 eV (46% of the mean size) in rev-vdW-DF2, 0.50 (55%) in r²SCAN+rVV10, 0.35 (39%) in optB88-vdW and 0.16 (18%) in RPBE. On average rev-vdW-DF2 put the 7 from the gas 0.56 eV (77%) too low, the 5 splittings on the surface 0.29 eV (31%) too low and the 3 recombinations 0.28 eV (22%) too high. In rev-vdW-DF2, 29 differences between them of over 0.2 eV (0.87 on average) were 58% off, and 86% had the right sign. So rev-vdW-DF2 missed our pass mark (0.2 eV and 25%, with differences under 50% off and 85% right in sign). RPBE met it. Trends between faces are barely tested. No measured case had a halogen, a precursor or a large ligand, or was on Mo or a silicide.", "A random 162 steps were searched again on PET-MAD alone, about three times as hard and from another seed. In rev-vdW-DF2 its top was over 0.1 eV lower (about 14% of a typical barrier) in 24, and that much higher in 11. Only 10 of the lower ones were converged saddles that lead to the products, and those were at most 0.5 eV lower.", "As a test of the program alone, VASP made r²SCAN+rVV10 single points on the same structures for 1099 steps of smaller fragments without spin. Its barriers differed from our DFT code's by a mean 0.004 eV (0.6% of their mean size), and by at most 0.03."], "outcome": "The top is a saddle that was converged on DFT's forces, with a negative curvature along its mode. DFT relaxations from its two sides gave the structures before and after it. Those could stop at 0.05 eV/Å, so either may be a shelf and no true minimum.", "top_above_the_reactants_eV": {"rev-vdW-DF2": 0.81, "r²SCAN+rVV10": 0.82, "optB88-vdW": 0.89, "RPBE": 0.98, "range": "0.17 eV, 19% of their mean size (0.08 eV without RPBE)"}, "top_above_the_free_molecule_eV": {"rev-vdW-DF2": -2.47, "r²SCAN+rVV10": -2.92, "optB88-vdW": -2.43, "RPBE": -0.29, "range": "2.63 eV, 130% of their mean size (0.49 eV without RPBE)", "signs": "agree"}, "reaction_energy_eV": {"rev-vdW-DF2": -0.18, "r²SCAN+rVV10": -0.34, "optB88-vdW": -0.14, "RPBE": 0.3, "range": "0.64 eV, 267% of their mean size (0.20 eV without RPBE)", "signs": "differ, but only by RPBE's"}, "rates": {"about": "By transition-state theory, at kT/h over the highest in free energy of the top and the two sides, with no tunnelling, diffusion or count of equivalent paths. Where two fragments meet, a constant is per site, and is to be multiplied by both coverages. The adsorbate's atoms vibrate harmonically on a rigid slab, with imaginary modes and those under 50 cm⁻¹ raised to that, which understates the entropy of what is loosely bound.", "°C": [200, 300, 400], "forward": {"rev-vdW-DF2_zero_point_change_to_the_top_eV": -0.21, "rev-vdW-DF2_prefactor_over_the_top_at_300_°C_per_s": "2.2e+12", "log10_rate_constant_per_s": {"rev-vdW-DF2": [5.9, 7.1, 7.9], "r²SCAN+rVV10": [5.8, 7.0, 7.8], "optB88-vdW": [5.0, 6.3, 7.3], "RPBE": [4.0, 5.5, 6.6], "range": [1.9, 1.6, 1.3], "range_without_RPBE": [0.9, 0.8, 0.6]}}, "backward": {"rev-vdW-DF2_zero_point_change_to_the_top_eV": -0.06, "rev-vdW-DF2_prefactor_over_the_top_at_300_°C_per_s": "1.2e+13", "log10_rate_constant_per_s": {"rev-vdW-DF2": [3.2, 4.9, 6.2], "r²SCAN+rVV10": [1.3, 3.4, 4.8], "optB88-vdW": [2.7, 4.5, 5.8], "RPBE": [6.4, 7.6, 8.4], "range": [5.1, 4.2, 3.6], "range_without_RPBE": [1.9, 1.5, 1.4]}}, "from_the_gas": {"about": "Of an ideal gas that is trapped at every collision, and then either leaves or takes this step, on 15 sites a nm².", "collisions_per_site_and_s_at_10_Pa": [6800.0, 6200.0, 5700.0], "log10_chance_per_collision": {"rev-vdW-DF2": [0.0, 0.0, 0.0], "r²SCAN+rVV10": [0.0, 0.0, 0.0], "optB88-vdW": [0.0, 0.0, 0.0], "RPBE": [-3.2, -3.8, -4.3], "range": [3.2, 3.8, 4.3], "range_without_RPBE": [0.0, 0.0, 0.0]}}}, "in_rev-vdW-DF2": {"apart": {"iPr-dad*": "N to 1 Ni and 1 Si; C to 1 Si; N to 1 Si", "CH3CH(CH3)NCHCHNC(CH3)CH3*": "C to 1 Si; N to 1 Si (×2); C to 1 Ni and 1 Si", "H*": "H to 1 Si"}, "along_the_path": {"before": {"eV_against_the_top_on_the_structures_mesh": -0.72, "parting_C17–H18_Å": 1.11, "bonded": "N to 1 Ni and 1 Si; C to 1 Ni; C to 1 Si; N to 1 Si"}, "top": {"eV_against_the_top_on_the_structures_mesh": 0.0, "parting_C17–H18_Å": 1.68, "bonded": "N to 1 Ni and 1 Si; C to 1 Ni; C to 1 Si; N to 1 Si; H to 1 Si"}, "after": {"eV_against_the_top_on_the_structures_mesh": -0.42, "parting_C17–H18_Å": 3.05, "bonded": "N to 1 Ni and 1 Si; C to 1 Ni; C to 1 Si; N to 1 Si; H to 1 Si"}}, "at_the_top": {"bonds_to_the_slab_Å": {"N11–Si(s)": [1.87], "N11–Ni(s)": [2.08], "C12–Ni(s)": [2.05], "C14–Si(s)": [1.98], "N16–Si(s)": [1.84], "H18–Si(s)": [1.63]}, "own_bonds_Å": {"C1–C5": 1.52, "C5–C7": 1.53, "C5–N11": 1.5, "N11–C12": 1.39, "C12–C14": 1.52, "C14–N16": 1.48, "N16–C17": 1.36, "C17–C19": 1.5, "C17–C23": 1.51}, "bader_charge_e": -1.96, "bader_charges_e": {"C1": 0.01, "C5": 0.31, "C7": 0.03, "N11": -1.31, "C12": 0.28, "C14": -0.22, "N16": -1.37, "C17": 0.47, "C19": 0.02, "C23": 0.03}, "work_function_eV": {"clean": 5.02, "with_it": 3.88}, "d_band_centre_of_the_bonded_atoms_when_clean_eV": -1.77, "largest_move_of_a_slab_atom_Å": 0.33, "wavenumbers_cm-1": "551i 54 62 86 94 152 156 191 193 210 217 228 242 252 253 318 348 389 407 456 470 514 547 602 616 672 780 811 833 836 895 905 912 925 934 964 981 986 1059 1071 1089 1109 1150 1174 1213 1248 1266 1298 1326 1340 1348 1353 1361 1367 1388 1398 1410 1425 1432 1433 1444 1449 1451 2840 2899 2907 2922 2930 2932 2935 2964 2985 3000 3003 3013 3017 3023 3029", "structure_Å": "C1 0.00 0.00 3.34; H2 0.22 0.83 4.03; H3 -0.53 -0.77 3.92; H4 -0.67 0.38 2.56; C5 1.30 -0.51 2.74; H6 1.83 0.36 2.30; C7 2.22 -1.18 3.77; H8 1.71 -2.05 4.23; H9 3.15 -1.52 3.30; H10 2.47 -0.47 4.57; N11 1.12 -1.46 1.60; C12 0.19 -2.49 1.70; H13 -0.55 -2.34 2.51; C14 0.60 -3.95 1.56; H15 1.17 -4.21 2.47; N16 -0.64 -4.76 1.51; C17 -0.94 -5.78 2.35; H18 -1.20 -7.12 1.37; C19 0.13 -6.34 3.24; H20 1.06 -6.53 2.68; H21 -0.21 -7.28 3.69; H22 0.36 -5.64 4.07; C23 -2.36 -5.88 2.83; H24 -2.58 -6.86 3.26; H25 -2.54 -5.09 3.58; H26 -3.09 -5.69 2.01; Si(s) 1.90 -1.03 -0.05; Ni(s) -0.37 -1.24 0.17; Si(s) 1.73 -4.40 0.00; Si(s) -1.59 -4.63 -0.06; Si(s) -1.48 -8.11 0.10"}}, "notes": ["Whatever has over nine atoms other than H is in a wider cell than the rest. Each energy is taken against its own cell's clean slab.", "No barrier was sought between the gas and its adsorbed state."], "run_times": ["a search for a fragment's poses with the learned potential PET-MAD (146 atoms): 1,602 s on 16 vCPUs (AMD EPYC).", "a search for a step's saddles with the learned potential PET-MAD (146 atoms): 3,839 s on 16 vCPUs (AMD EPYC).", "rev-vdW-DF2 search for a saddle and its ends in our DFT code, with the learned potential PET-MAD choosing the steps, 2 runs (146 atoms): 2,318 to 3,903 s each on 16 vCPUs (AMD EPYC, Intel Xeon).", "rev-vdW-DF2 relaxation of a slab in our DFT code (120 atoms): 128 s on 16 vCPUs (Intel Xeon).", "rev-vdW-DF2 single point on a slab in our DFT code, with a search for lower electronic states, 2 runs (120 atoms): 95 to 746 s each on 16 vCPUs (Intel Xeon).", "r²SCAN+rVV10 single point on a slab in our DFT code, with a search for lower electronic states, 2 runs (120 to 146 atoms): 472 to 589 s each on 16 vCPUs (Intel Xeon).", "optB88-vdW single point on a slab in our DFT code, with a search for lower electronic states, 2 runs (120 to 146 atoms): 104 to 124 s each on 16 vCPUs (AMD EPYC).", "RPBE single point on a slab in our DFT code, with a search for lower electronic states, 2 runs (120 to 146 atoms): 109 to 119 s each on 16 vCPUs (AMD EPYC, Intel Xeon).", "searches for saddles and their ends with a learned potential, and not DFT (146 atoms): 38 s on one shared H100.", "a run of our DFT code that needed more memory (146 atoms): 699 s on 16 vCPUs (AMD EPYC).", "rev-vdW-DF2 single point on a slab in our DFT code, with a search for lower electronic states (146 atoms): 286 s on 32 vCPUs (AMD EPYC).", "rev-vdW-DF2 force constants of an adsorbate by finite differences in our DFT code, 5 runs (146 atoms): 965 to 2,775 s each on 16 vCPUs (AMD EPYC, Intel Xeon)."]}